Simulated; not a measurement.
{"what": "The least recoil energy that knocks HfCl off a surface, as in sputtering and in the ion step of plasma atomic layer etching", "surface": "chlorinated monoclinic HfO₂(-111), with 2.3 terminal Cl and 6.9 bridging Cl per nm²", "kick": "It's given to the group HfCl, led by its Hf, with ligands that it shared with its neighbours, along the outward normal. All its atoms get the same velocity, whereas a real collision usually hits one. Of a recoil of the Hf alone, only 83% would be the motion of the group as a whole, so its threshold could be quite different.", "series": "Other records change the material, its ending, the modifier, its coverage, the kicked atoms or the angle.", "method": "Born–Oppenheimer molecular dynamics in plane-wave PAW DFT, with r²SCAN in VASP, a cutoff of 400 eV and no dipole correction. It has Γ alone, Gaussian smearing of 0.08 eV, whose free energy it follows, and the PAW files Cl, Hf_pv and O.", "search": "The kicked atoms are given one common velocity, and the rest start still, at 0 K. Velocity Verlet moves them on VASP's forces, with no thermostat and a time step that keeps each move under about 0.1 Å. As bonds stretch, the electrons are solved again from spin-polarised starts, and a lower state is taken. A trial near the threshold then goes back to about where that state became the lower. The energy that it still gains is added to the outward motion of the kicked atoms and their ligands. A trial ends once the leading atom has turned back, or has come clear, with whatever it carries, by 2.5 Å more than the covalent radii's sum and at least 4 Å, or by 0.8 Å less once it's over the whole slab and pulled by under 0.2 eV/Å. One that does neither in 1.6 ps or 700 steps, or that nears the slab's next image, counts as not leaving. One that is clear counts as leaving if it has energy to spare. That is its kinetic energy along the normal, less the binding that remains and the numerical drift of the total energy, of which a hot molecule, or one with atoms that weren't kicked, is charged only its rise's share. The binding comes from the slab and the fragment calculated apart, each neutral and as it stands. Kicks are tried until one that takes it off and one that doesn't lie within 6%. That assumes that a stronger kick never does less, which can fail where the atom runs into others or can take them with it. Where that seemed likely, a weaker kick was tried too.", "limits": "This is one site and one direction, and counts only the first flight. What leaves is taken to be neutral, and the electrons stay in their lowest state that was found. Their total spin is free to change, which a real flight may be too quick for, and would then cost more. There are no vibrations, which would spread the threshold, and no spin–orbit coupling, which would lower it for a heavy open-shell atom. It isn't the ion energy at which sputtering begins, since an ion passes on only part of its energy, and that has to be turned outwards.", "check_against_measurements": "Three thresholds in r²SCAN were checked against electron-beam damage. A threshold's largest part is the energy to free an atom, which was checked by 24 elements' cohesive energies, without zero-point or spin–orbit terms. In r²SCAN those are a mean of 0.36 eV (6%) off, and the differences between elements 0.51 eV (25%), of which 94% have the right sign. The three thresholds meet the marks that were set beforehand, and those differences miss theirs, of 20%. Neither check has a surface of this sort, so it's unchecked.", "slab": "Hf₃₆Cl₂₄O₆₀, over 131 Å². The slab was cut from the bulk crystal, with 3 trilayers, of which the lowest is held. Some of the top layer's O were each exchanged for two Cl, at places that were sought with the learned potential PET-MAD and ranked in r²SCAN+rVV10. Its back has the same ending, which is held too. Its Cl are crowded, as close as about 3 Å, so taking one off also releases strain. Its lattice is r²SCAN+rVV10's, from our DFT code. Its free atoms were relaxed in r²SCAN in VASP, to a largest force of 0.03 eV/Å.", "threshold_in_r²SCAN": {"eV": 15.6, "between_eV": [14.89, 15.58], "found": "where the spare energy vanishes, by interpolation", "the_Hf_leaves_just_above_it_as": "HfCl₃O"}, "doubts": ["Some of these results are doubtful; see the notes after them."], "the_kicked_atoms": {"about": "In r²SCAN, before the kick. Bonds are judged by distance, up to 1.25 times the covalent radii's sum, but none is counted between a compound's cations, and only one for an H on a non-metal. Bader's charges scatter by about 0.1 e between like atoms.", "kicked_mass_Da": 213.9, "depth_of_the_Hf_under_the_highest_atom_Å": 2.88, "bonds_to_the_rest_Å": {"Hf–O": [2.04, 2.1, 2.12, 2.15, 2.18, 2.2], "Hf–Cl": [3.28], "Cl–Hf": [2.56]}, "bonds_within_the_group_Å": {"Hf–Cl": [2.56]}, "in_the_way": "Going straight, a kicked Hf would pass 2.23 Å from Cl 115. They're 3.28 Å apart at rest, and their covalent radii sum to 2.77. That atom is carried off too.", "Bader_charges_e": {"the_kicked_Hf": 2.6, "the_whole_group": 1.96, "mean_of_the_atoms_that_hold_it": {"Cl": -0.65, "Hf": 2.54, "O": -1.3}}, "the_slab's_gap_on_these_k_points_eV": 3.66}, "frozen_removal_energy": {"about": "The energy to take the kicked atoms far away with every atom frozen, theirs and the slab's, as single points on the r²SCAN structure. The slab and the free atoms are each neutral, and each the lowest that a few starting spins led to. The other methods start from r²SCAN's electronic states, and only rVV10 has long-range dispersion. Nothing relaxes, so it's more than a desorption energy.", "eV": {"r²SCAN": 20.71, "r²SCAN+rVV10": 21.29, "PBEsol": 20.32, "RPBE": 17.59, "HSE06": 20.85}, "the_methods": "agree that it costs energy", "spread_eV": 3.71, "spread_%_of_r²SCAN's": 17.9, "moments_in_r²SCAN_μB": {"free HfCl": 1, "the slab that is left": 2.95}}, "trials_in_r²SCAN": [{"kick_eV": 14.89, "outcome": "HfCl₃O comes clear, but would fall back", "after_fs": 442, "steps_calculated": 150, "highest_rise_of_the_group's_centre_Å": 7.1, "binding_that_remains_eV": 1.48, "spare_eV": -0.64, "drift_of_the_total_energy_%_of_the_kick": 4.6}, {"kick_eV": 15.58, "outcome": "HfCl₃O leaves", "after_fs": 411, "steps_calculated": 140, "highest_rise_of_the_group's_centre_Å": 7.19, "binding_that_remains_eV": 1.4, "spare_eV": 0.0, "gained_by_changes_of_spin_state_eV": 0.04, "drift_of_the_total_energy_%_of_the_kick": 4.2}, {"kick_eV": 16.31, "outcome": "HfCl₃O leaves", "after_fs": 382, "steps_calculated": 131, "highest_rise_of_the_group's_centre_Å": 7.22, "binding_that_remains_eV": 0.94, "spare_eV": 0.9, "gained_by_changes_of_spin_state_eV": 0.02, "drift_of_the_total_energy_%_of_the_kick": 3.9}, {"kick_eV": 17.21, "outcome": "HfCl₃O leaves", "after_fs": 369, "steps_calculated": 127, "highest_rise_of_the_group's_centre_Å": 7.43, "binding_that_remains_eV": 0.79, "spare_eV": 1.47, "drift_of_the_total_energy_%_of_the_kick": 3.9}, {"kick_eV": 20.89, "outcome": "HfCl₃O leaves", "after_fs": 274, "steps_calculated": 105, "highest_rise_of_the_group's_centre_Å": 7.04, "kinetic_energy_along_the_normal_eV": 5.35, "binding_that_remains_eV": 1.8, "spare_eV": 3.09, "drift_of_the_total_energy_%_of_the_kick": 3.0}, {"kick_eV": 29.3, "outcome": "HfCl₃O leaves", "after_fs": 224, "steps_calculated": 115, "highest_rise_of_the_group's_centre_Å": 7.69, "kinetic_energy_along_the_normal_eV": 11.2, "binding_that_remains_eV": 1.68, "spare_eV": 9.08, "drift_of_the_total_energy_%_of_the_kick": 2.0}], "the_slowest_flight_that_left": {"about": "In r²SCAN, after the kick of 15.58 eV. The rise, the kinetic energy and the pull are along the normal, for the centre of mass of the kicked atoms with any ligands that hung on them, less any that have broken away. Their moment is that within the PAW spheres, which hold only part of it.", "columns": ["fs", "rise_Å", "kinetic_energy_eV", "the_cell's_potential_energy_eV", "pull_back_eV_per_Å", "moment_μB"], "rows": [[15.01, 0.55, 13.78, 1.64, 4.9, 0.0], [30.64, 1.07, 11.14, 3.51, 5.03, 0.0], [47.69, 1.58, 8.7, 4.93, 4.4, 0.0], [65.69, 2.06, 6.98, 6.32, 2.81, 0.0], [86.69, 2.56, 5.69, 6.64, 2.67, 0.0], [107.69, 3.01, 4.4, 7.32, 2.97, 0.0], [137.69, 3.55, 3.01, 9.03, 1.89, 0.0], [167.68, 4.01, 2.44, 9.16, 1.06, 0.0], [203.68, 4.54, 2.52, 9.83, -0.62, 0.0], [236.68, 5.03, 2.41, 9.93, 0.43, 0.0], [272.68, 5.54, 2.1, 9.85, -0.78, 0.0], [308.68, 6.04, 2.12, 10.79, 0.02, 0.0], [344.68, 6.51, 1.54, 11.33, 1.07, 0.0], [392.68, 7.01, 1.13, 11.53, -1.23, 0.03]], "hardest_pull_eV_per_Å": 5.1, "at_a_rise_of_Å": 0.81, "as_HfCl₃O_comes_clear": {"angle_from_the_normal_deg": 10, "kinetic_energy_of_its_sideways_motion_eV": 0.06, "kinetic_energy_of_its_rotation_and_vibration_eV": 0.41, "kinetic_energy_of_the_slab_eV": 2.58, "largest_move_of_an_atom_of_the_slab_Å": 2.44}}, "tests_of_the_method": {"The frozen removal energy in r²SCAN on a shifted 2×2 mesh": {"eV": 20.72, "difference_eV": 0.01, "difference_%": 0.1}}, "structure": {"about": "In Å, with atoms counted from 0.", "cell": [[11.87, 0.0, 0.0], [-4.945, 11.033, 0.0], [0.0, 0.0, 25.3]], "symbols": ["Cl", "Cl", "Cl", "Cl", "Cl", "Cl", "Cl", "Cl", "Cl", "Cl", "Cl", "Cl", "Hf", "Hf", "Hf", "O", "O", "O", "Hf", "Hf", "Hf", "O", "O", "O", "Hf", "Hf", "Hf", "O", "O", "O", "Hf", "Hf", "Hf", "O", "O", "O", "O", "O", "O", "O", "O", "O", "O", "O", "O", "O", "O", "O", "O", "O", "O", "Hf", "Hf", "Hf", "O", "O", "O", "Hf", "Hf", "Hf", "Hf", "Hf", "Hf", "O", "O", "O", "Hf", "Hf", "Hf", "O", "O", "O", "O", "O", "O", "O", "O", "O", "O", "O", "O", "O", "O", "O", "O", "O", "O", "Hf", "Hf", "Hf", "O", "O", "O", "Hf", "Hf", "Hf", "O", "O", "O", "Hf", "Hf", "Hf", "O", "O", "O", "Hf", "Hf", "Hf", "Cl", "Cl", "Cl", "Cl", "Cl", "Cl", "Cl", "Cl", "Cl", "Cl", "Cl", "Cl"], "positions": [[5.172, 9.465, 2.0], [4.512, 2.11, 2.0], [-1.092, 5.788, 2.001], [5.913, 6.187, 2.468], [-0.351, 2.509, 2.469], [0.31, 9.863, 2.469], [7.944, 3.608, 2.684], [-3.265, 10.963, 2.684], [2.34, 7.286, 2.684], [-3.322, 7.982, 2.99], [2.283, 4.305, 2.99], [7.888, 0.628, 2.99], [3.989, 6.012, 4.177], [9.594, 2.335, 4.177], [-1.616, 9.69, 4.177], [4.785, 4.146, 4.191], [10.39, 0.469, 4.192], [-0.821, 7.824, 4.192], [3.752, 2.41, 4.281], [4.412, 9.765, 4.281], [-1.853, 6.087, 4.281], [4.139, 0.48, 4.472], [4.799, 7.835, 4.473], [-1.466, 4.158, 4.473], [6.784, 7.429, 4.666], [0.519, 3.752, 4.666], [6.124, 0.074, 4.667], [2.44, 9.406, 4.759], [1.78, 2.051, 4.759], [8.045, 5.728, 4.76], [1.112, 7.775, 4.874], [6.717, 4.098, 4.874], [0.452, 0.42, 4.874], [0.29, 5.77, 5.122], [6.556, 9.447, 5.122], [5.896, 2.092, 5.122], [-0.585, 2.196, 5.509], [5.68, 5.873, 5.509], [0.076, 9.551, 5.509], [2.778, 6.569, 5.671], [8.383, 2.891, 5.671], [-2.828, 10.246, 5.671], [3.759, 2.913, 6.388], [4.419, 10.268, 6.388], [-1.846, 6.59, 6.388], [7.28, 7.544, 6.746], [1.015, 3.867, 6.746], [6.62, 0.189, 6.746], [0.235, 0.289, 6.978], [0.895, 7.644, 6.978], [6.5, 3.966, 6.978], [5.435, 2.033, 7.279], [6.095, 9.388, 7.279], [-0.17, 5.71, 7.279], [-1.411, 4.086, 7.462], [4.194, 0.408, 7.462], [4.854, 7.763, 7.463], [0.386, 9.67, 7.616], [5.991, 5.993, 7.616], [-0.275, 2.315, 7.616], [2.926, 7.151, 7.663], [8.531, 3.473, 7.663], [-2.679, 10.828, 7.663], [4.065, 5.369, 7.818], [-1.54, 9.046, 7.818], [9.67, 1.691, 7.818], [2.829, 3.737, 7.979], [8.434, 0.059, 7.979], [-2.776, 7.414, 7.979], [1.752, 1.819, 8.292], [8.017, 5.497, 8.292], [2.412, 9.174, 8.292], [-3.972, 9.262, 8.51], [1.633, 5.585, 8.51], [7.238, 1.907, 8.51], [4.501, 2.855, 8.872], [5.162, 10.21, 8.872], [-1.104, 6.532, 8.873], [0.526, 10.232, 9.638], [6.131, 6.555, 9.638], [-0.135, 2.877, 9.638], [-2.377, 10.934, 9.743], [8.834, 3.579, 9.744], [3.228, 7.256, 9.743], [-3.237, 7.356, 10.138], [2.368, 3.678, 10.138], [7.974, 0.001, 10.138], [2.203, 9.029, 10.4], [7.808, 5.352, 10.4], [1.543, 1.674, 10.4], [6.471, 3.735, 10.518], [0.866, 7.412, 10.519], [0.206, 0.057, 10.519], [-3.482, 9.379, 10.56], [2.123, 5.701, 10.559], [7.728, 2.024, 10.56], [4.098, 5.297, 10.821], [9.703, 1.619, 10.821], [-1.507, 8.975, 10.821], [4.493, 3.368, 10.985], [5.153, 10.723, 10.985], [-1.113, 7.045, 10.985], [3.465, 1.625, 11.084], [4.125, 8.98, 11.084], [-2.141, 5.302, 11.085], [-0.704, 10.792, 11.123], [4.901, 7.115, 11.123], [-1.364, 3.437, 11.123], [6.64, 8.822, 12.243], [0.375, 5.144, 12.243], [5.98, 1.467, 12.243], [0.315, 2.178, 12.59], [0.975, 9.534, 12.59], [6.58, 5.856, 12.59], [-2.61, 10.618, 12.807], [2.995, 6.941, 12.807], [8.6, 3.263, 12.808], [3.791, 3.652, 13.28], [-1.811, 7.33, 13.281], [4.452, 11.007, 13.28]], "held_atoms": [0, 1, 2, 3, 4, 5, 6, 7, 8, 9, 10, 11, 12, 13, 14, 15, 16, 17, 18, 19, 20, 21, 22, 23, 24, 25, 26, 27, 28, 29, 30, 31, 32, 33, 34, 35, 36, 37, 38, 39, 40, 41], "kicked_atoms": [87, 112], "direction_of_the_kick": [0, 0, 1], "moves_of_over_0.2_Å_by_the_end_of_the_trial_at_15.58_eV": {"O 44": [-0.01, -0.08, 0.2], "O 54": [-0.03, -0.03, 0.21], "O 70": [-0.09, -0.11, 0.16], "O 71": [0.04, 0.01, -0.34], "O 77": [0.08, -0.01, 0.25], "O 78": [-0.26, 0.21, -0.11], "O 79": [-0.19, -0.29, 0.16], "O 82": [-0.09, -0.26, 0.11], "O 83": [-0.18, -0.21, 0.06], "O 84": [-0.14, -0.02, 0.15], "O 86": [0.25, -0.01, -0.28], "Hf 87": [0.51, -0.35, 7.19], "Hf 88": [-0.21, -0.3, 0.08], "O 90": [-0.12, -0.26, 0.21], "O 91": [0.44, 0.55, 6.21], "Hf 94": [-0.29, 0.01, 0.1], "Hf 95": [-0.06, -0.35, 0.06], "O 96": [-0.58, 0.2, 0.89], "O 97": [-0.05, -0.21, 0.49], "O 98": [-0.08, 0.03, 0.19], "Hf 99": [-0.15, 0.28, 0.04], "Hf 100": [0.01, -0.16, -0.3], "Hf 101": [-0.42, -0.01, 0.14], "O 102": [0.17, 0.14, -0.22], "O 103": [0.05, -0.06, 0.22], "O 104": [-0.18, -0.15, 0.11], "Hf 106": [-0.22, -0.06, 0.01], "Hf 107": [-0.23, -0.18, 0.08], "Cl 108": [-0.02, 0.39, 0.26], "Cl 109": [0.34, 2.4, -0.29], "Cl 110": [0.32, -1.14, 0.11], "Cl 111": [0.2, 1.48, -0.05], "Cl 112": [0.73, -0.17, 7.24], "Cl 114": [-0.06, 0.49, -0.07], "Cl 115": [1.15, -0.18, 5.03], "Cl 116": [-0.37, -0.19, 0.09], "Cl 117": [0.56, -0.71, -0.01], "Cl 118": [-0.37, -0.12, 0.11], "Cl 119": [-0.59, -0.98, 2.77]}}, "notes_on_the_results": {"doubts": ["At 14.89 eV, HfCl₃O came clear with no moment, though it has an odd number of electrons when neutral. So it's probably an ion there, and the binding that remains, 1.48 eV (10% of the kick), includes the cost of making it neutral. As an ion, it may leave after a weaker kick."]}, "run_times": ["r²SCAN relaxation in VASP (120 atoms): 1,128 s on 32 vCPUs (AMD EPYC).", "single point in VASP (r²SCAN), 10 runs (115 to 120 atoms): 141 to 2,673 s each on 32 vCPUs (AMD EPYC, Intel Xeon).", "single points of a free atom or molecule in VASP, in several spin states (r²SCAN), 7 runs (2 to 5 atoms): 118 to 430 s each on 16 vCPUs (AMD EPYC).", "a leg of a r²SCAN trajectory in VASP, 21 runs (120 atoms): 472 to 5,085 s each on 32 vCPUs (AMD EPYC, Intel Xeon).", "single points in VASP (r²SCAN, r²SCAN+rVV10, PBEsol, RPBE), 2 runs (118 to 120 atoms): 327 to 1,388 s each on 32 vCPUs (Intel Xeon).", "single points of a free atom or molecule in VASP, in several spin states (r²SCAN, r²SCAN+rVV10, PBEsol, RPBE) (2 atoms): 155 s on 16 vCPUs (Intel Xeon).", "r²SCAN single point in VASP, with Bader's charges by critic2 (120 atoms): 164 s on 32 vCPUs (AMD EPYC).", "single points in VASP (r²SCAN, HSE06), 2 runs (118 to 120 atoms): 1,185 to 2,686 s each on 32 vCPUs (AMD EPYC).", "single points of a free atom or molecule in VASP, in several spin states (r²SCAN, HSE06) (2 atoms): 212 s on 16 vCPUs (AMD EPYC)."]}